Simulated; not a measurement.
{"formula": "Sr2LaTa3O11", "space_group": "Immm", "property": "infrared spectrum", "method": {"name": "r²SCAN, from the harmonic vibrations at Γ and the Born charges", "program": "dft", "known_error": "In our tests of r²SCAN on 200 measured infrared and Raman lines of 41 crystals, half of the frequencies were within 1.6% and nine in ten within 7%, soft ones worst, but no intensity was compared with a measurement."}, "notes": ["By symmetry, the optical modes are 7Ag + 2B1g + 5B2g + 7B3g, seen in Raman spectra alone; 9B1u + 9B2u + 7B3u, seen in infrared spectra alone; and 2Au, seen in neither.", "Only a few kinds of bond are examined in naming a mode's motion, so it may also stretch others.", "The lines are at their harmonic, transverse frequencies, and a negative one is imaginary. Stability away from Γ wasn't calculated. Intensities are areas, averaged over directions and for a mole of the formula as it's written. A relative one has the largest as 100, and is null where symmetry forbids the line. Brackets give the direction of the field that is absorbed. Only the main shares of the kinetic energy are given.", "The values leave out spin–orbit coupling.", "The remaining notes are on the crystal's structure and ground state.", "In a wide-gap oxide of Ti, V, Nb, Ta, Mo or W, the gap in r²SCAN is typically 0 to 15% below the measured edge of absorption, by our tests."], "caution": "Some of these results are doubtful; see the notes after them.", "structure": {"cell": {"a": 3.956, "b": 5.705, "c": 21.598}, "sites": [["Sr", "4i", 0, 0, 0.2962], ["La", "2b", 0, 0.5, 0.5], ["Ta", "2d", 0.5, 0, 0.5], ["Ta", "4i", 0, 0, 0.1356], ["O", "2c", 0.5, 0.5, 0], ["O", "4j", 0.5, 0, 0.1207], ["O", "8l", 0, 0.2366, 0.0596], ["O", "8l", 0, 0.2376, 0.1948]], "relaxed_in": "r²SCAN", "starting_structure": "a calculated one from the Materials Project"}, "values": {"infrared_active_lines": 25, "strongest_line_cm-1": null, "as_calculated_for_the_unstable_structure": {"strongest_line_cm-1": 178, "its_intensity_km_per_mol": 4065, "total_intensity_km_per_mol": 21988, "highest_polar_longitudinal_frequency_cm-1": 845, "lines": [{"frequency_cm-1": -44, "symmetry": "B2u (∥ b)", "relative_intensity": 52, "raman_active": false, "kinetic_energy": "O 54%, La 43%"}, {"frequency_cm-1": 55, "symmetry": "B2u (∥ b)", "relative_intensity": 5, "raman_active": false, "kinetic_energy": "Sr 38%, O 25%, La 25%"}, {"frequency_cm-1": 58, "symmetry": "B3g", "relative_intensity": null, "raman_active": true, "kinetic_energy": "O 78%, Ta 21%"}, {"frequency_cm-1": 64, "symmetry": "B3u (∥ a)", "relative_intensity": 9, "raman_active": false, "kinetic_energy": "Ta 43%, La 38%"}, {"frequency_cm-1": 71, "symmetry": "B2g", "relative_intensity": null, "raman_active": true, "kinetic_energy": "Ta 86%"}, {"frequency_cm-1": 89, "symmetry": "B3g", "relative_intensity": null, "raman_active": true, "kinetic_energy": "Ta 48%, O 32%, Sr 20%"}, {"frequency_cm-1": 95, "symmetry": "B3u (∥ a)", "relative_intensity": 11, "raman_active": false, "kinetic_energy": "Ta 53%, La 35%"}, {"frequency_cm-1": 100, "symmetry": "B1u (∥ c)", "relative_intensity": 0, "raman_active": false, "kinetic_energy": "La 62%, Ta 36%"}, {"frequency_cm-1": 110, "symmetry": "Ag", "relative_intensity": null, "raman_active": true, "kinetic_energy": "Sr 75%, Ta 22%"}, {"frequency_cm-1": 113, "symmetry": "B3u (∥ a)", "relative_intensity": 0, "raman_active": false, "kinetic_energy": "Sr 49%, Ta 36%"}, {"frequency_cm-1": 119, "symmetry": "B1u (∥ c)", "relative_intensity": 11, "raman_active": false, "kinetic_energy": "Sr 72%"}, {"frequency_cm-1": 140, "symmetry": "B2g", "relative_intensity": null, "raman_active": true, "kinetic_energy": "Sr 85%"}, {"frequency_cm-1": 141, "symmetry": "B2u (∥ b)", "relative_intensity": 6, "raman_active": false, "kinetic_energy": "Ta 42%, O 36%, Sr 20%"}, {"frequency_cm-1": 155, "symmetry": "B3g", "relative_intensity": null, "raman_active": true, "kinetic_energy": "Sr 64%, O 26%"}, {"frequency_cm-1": 162, "symmetry": "Ag", "relative_intensity": null, "raman_active": true, "kinetic_energy": "Ta 60%, Sr 25%, O 15%"}, {"frequency_cm-1": 177, "symmetry": "B1u (∥ c)", "relative_intensity": 4, "raman_active": false, "kinetic_energy": "Ta 48%, O 39%"}, {"frequency_cm-1": 178, "symmetry": "B3u (∥ a)", "relative_intensity": 100, "raman_active": false, "kinetic_energy": "O 75%"}, {"frequency_cm-1": 199, "symmetry": "B2u (∥ b)", "relative_intensity": 10, "raman_active": false, "kinetic_energy": "O 44%, Ta 44%"}, {"frequency_cm-1": 226, "symmetry": "B2u (∥ b)", "relative_intensity": 23, "raman_active": false, "kinetic_energy": "O 76%, Sr 17%"}, {"frequency_cm-1": 231, "symmetry": "B1u (∥ c)", "relative_intensity": 0, "raman_active": false, "kinetic_energy": "O 79%"}, {"frequency_cm-1": 231, "symmetry": "Au", "relative_intensity": null, "raman_active": false, "kinetic_energy": "O 100%"}, {"frequency_cm-1": 242, "symmetry": "B3g", "relative_intensity": null, "raman_active": true, "kinetic_energy": "O 88%"}, {"frequency_cm-1": 248, "symmetry": "B2u (∥ b)", "relative_intensity": 8, "raman_active": false, "kinetic_energy": "O 86%"}, {"frequency_cm-1": 258, "symmetry": "B2g", "relative_intensity": null, "raman_active": true, "kinetic_energy": "O 96%"}, {"frequency_cm-1": 301, "symmetry": "B1g", "relative_intensity": null, "raman_active": true, "kinetic_energy": "O 100%"}, {"frequency_cm-1": 304, "symmetry": "B3g", "relative_intensity": null, "raman_active": true, "kinetic_energy": "O 83%"}, {"frequency_cm-1": 313, "symmetry": "B1u (∥ c)", "relative_intensity": 49, "raman_active": false, "kinetic_energy": "O 80%, Ta 16%"}, {"frequency_cm-1": 318, "symmetry": "Au", "relative_intensity": null, "raman_active": false, "kinetic_energy": "O 100%"}, {"frequency_cm-1": 333, "symmetry": "B3u (∥ a)", "relative_intensity": 16, "raman_active": false, "kinetic_energy": "O 88%"}, {"frequency_cm-1": 346, "symmetry": "B2u (∥ b)", "relative_intensity": 0, "raman_active": false, "kinetic_energy": "O 69%, Ta 25%"}, {"frequency_cm-1": 349, "symmetry": "B1g", "relative_intensity": null, "raman_active": true, "kinetic_energy": "O 100%"}, {"frequency_cm-1": 354, "symmetry": "B2g", "relative_intensity": null, "raman_active": true, "kinetic_energy": "O 95%"}, {"frequency_cm-1": 359, "symmetry": "B1u (∥ c)", "relative_intensity": 13, "raman_active": false, "kinetic_energy": "O 82%, Ta 17%"}, {"frequency_cm-1": 359, "symmetry": "Ag", "relative_intensity": null, "raman_active": true, "kinetic_energy": "O 99%"}, {"frequency_cm-1": 433, "symmetry": "B1u (∥ c)", "relative_intensity": 4, "raman_active": false, "kinetic_energy": "O 96%"}, {"frequency_cm-1": 436, "symmetry": "Ag", "relative_intensity": null, "raman_active": true, "kinetic_energy": "O 91%"}, {"frequency_cm-1": 475, "symmetry": "Ag", "relative_intensity": null, "raman_active": true, "kinetic_energy": "O 97%"}, {"frequency_cm-1": 561, "symmetry": "B3u (∥ a)", "relative_intensity": 11, "raman_active": false, "kinetic_energy": "O 99%", "motion": "stretches Ta–O"}, {"frequency_cm-1": 572, "symmetry": "B2g", "relative_intensity": null, "raman_active": true, "kinetic_energy": "O 99%", "motion": "stretches Ta–O"}, {"frequency_cm-1": 585, "symmetry": "B3g", "relative_intensity": null, "raman_active": true, "kinetic_energy": "O 100%", "motion": "stretches Ta–O"}, {"frequency_cm-1": 586, "symmetry": "B2u (∥ b)", "relative_intensity": 79, "raman_active": false, "kinetic_energy": "O 98%", "motion": "stretches Ta–O"}, {"frequency_cm-1": 603, "symmetry": "B3u (∥ a)", "relative_intensity": 60, "raman_active": false, "kinetic_energy": "O 99%", "motion": "stretches Ta–O"}, {"frequency_cm-1": 615, "symmetry": "B1u (∥ c)", "relative_intensity": 59, "raman_active": false, "kinetic_energy": "O 96%", "motion": "stretches Ta–O"}, {"frequency_cm-1": 667, "symmetry": "B2u (∥ b)", "relative_intensity": 4, "raman_active": false, "kinetic_energy": "O 95%", "motion": "stretches Ta–O"}, {"frequency_cm-1": 694, "symmetry": "B3g", "relative_intensity": null, "raman_active": true, "kinetic_energy": "O 94%", "motion": "stretches Ta–O"}, {"frequency_cm-1": 823, "symmetry": "Ag", "relative_intensity": null, "raman_active": true, "kinetic_energy": "O 94%", "motion": "stretches Ta–O"}, {"frequency_cm-1": 832, "symmetry": "B1u (∥ c)", "relative_intensity": 3, "raman_active": false, "kinetic_energy": "O 97%", "motion": "stretches Ta–O"}, {"frequency_cm-1": 859, "symmetry": "Ag", "relative_intensity": null, "raman_active": true, "kinetic_energy": "O 99%", "motion": "stretches Ta–O"}]}}, "ground_state": {"method": "r²SCAN", "program": "dft", "energy_above_hull_meV_per_atom": 24, "magnetic_order": "none"}, "notes_on_the_results": {"notes": ["No line or strength counts as a value, since the structure is unstable.", "The Born charges, as means over directions and each element's atoms, are 2.69 for Sr, 3.93 for La, 6.76 for Ta and −2.69 for O. A line's dipole needn't follow from the mean Born charges, since their principal values run from 4.98 to 9.13 for Ta and from −5.95 to −0.92 for O.", "An imaginary frequency means that in r²SCAN the crystal would distort along that vibration. Moving the atoms along the vibration at 44i cm⁻¹ would lower the space group to Imm2."]}, "run_times": {"this_property": ["r²SCAN DFPT Γ-point phonons, permittivity and Born charges with their ground state (17 atoms, 40 k-points, further k-points of its own for the field's response): 42 s on 16 vCPUs (AMD EPYC)."]}}